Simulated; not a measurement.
{"material": "amorphous Ta₆₁Ti₂₈Hf₁₁ oxide", "nominal_atomic_percent": {"Hf": 3.33, "O": 69.74, "Ta": 18.46, "Ti": 8.47}, "how_its_cells_were_made": "The learned potential PET-MAD-S 1.6 cooled 6 melts of about 98 atoms (starting temperature 3900 to 4500 K) at 85 to 99 K/ps, with its pressure corrected to DFT's, to 45% of their starting temperature, and then to 300 K in a few ps. VASP, in r²SCAN+rVV10 without spin, then relaxed each glass's atoms and volume at 0 K. Springs kept the hot anions from pairing. So fast a quench leaves more disorder than a real glass has, and the composition may really crystallise or unmix.", "cells": 6, "density": {"method": "The volume that VASP's r²SCAN+rVV10 gave after the learned potential's quench.", "known_error": "It was 4% from the measured density (root mean square) in 45 oxide glasses and dense films.", "g_per_cm3": 6.87}, "thermal_conductivity": {"method": "Calculated by the harmonic theory of Allen and Feldman, in r²SCAN+rVV10 without spin, by our plane-wave PAW DFT code. That relaxed each cell's atoms again at its volume, to 0.003 eV/Å, and found its force constants by perturbation theory, at 500 eV and Γ. They were interpolated to 4×4×4 wavevectors, with the long-ranged forces of the Born charges. A mode's diffusivity sums its couplings to the others by the heat flux, and we gave that sum's delta function a Gaussian's standard deviation of 1.1 to 1.2 meV, which is four spacings of the lower half of the modes. The modes have Bose–Einstein statistics, and the structure is frozen at every temperature. Anharmonicity, the long free paths of sound waves, any electrons' heat and a film's interfaces are left out.", "known_error": "It usually reads low, and it failed its check on films. For about 55 bulk oxide glasses at room temperature, it gave a median 0.8 of the measured value, and 0.65 to 1.1 for eight in ten. About a quarter of those were measured as diffusivities, which we multiplied by our own heat capacities. For 19 oxide and nitride films the median was 0.8 too, but that range was 0.5 to 1.6, and it predicted the changes between one laboratory's films no better than assuming none. In–Zn and In–Ga–Zn oxides read 0.45 to 0.75, and no oxide of Hf or Zr could be checked. Other temperatures are nearly unchecked, and the cold values can be much lower still, as Si₃N₄'s was at 100 K.", "numerical_tests": "In tests on three to fourteen oxide cells each, other k-points, a higher cutoff or HSE06 moved the value at 300 K by under 2%. Twice the atoms moved Al₂O₃'s by 2%, and SiO₂'s by −1 ± 8%. VASP's force constants, with our own sum, agreed within 3% in two cells.", "at_300_k_w_per_m_k": 0.725, "its_standard_error_over_the_cells": 0.02, "by_cell_at_300_k_w_per_m_k": {"1": 0.775, "2": 0.721, "3": 0.669, "4": 0.747, "5": 0.702, "6": 0.739}, "thermal_diffusivity_at_300_k_mm2_per_s": 0.314, "by_temperature_w_per_m_k": {"100 K": 0.358, "150 K": 0.492, "200 K": 0.593, "250 K": 0.669, "300 K": 0.725, "400 K": 0.8, "500 K": 0.843, "600 K": 0.87}}, "minimum_thermal_conductivity": {"method": "Cahill and Pohl's formula, for comparison, with the speeds of sound from Voigt's averages of VASP's r²SCAN+rVV10 elastic constants. For those a learned potential proposed how the ions follow a strain.", "known_error": "For about 75 oxides and nitrides, the value at 300 K was a median 1.0 times the measured one, and 0.7 to 1.6 for eight in ten. Such cells' Young's moduli average about a fifth under the measured ones, so the speeds are probably a tenth low.", "longitudinal_and_transverse_speeds_km_per_s": [4.28, 2.32], "at_300_k_w_per_m_k": 0.82, "at_high_temperature_w_per_m_k": 0.89}, "thermodynamics": {"method": "Our harmonic sums over the same r²SCAN+rVV10 modes of our DFT code, at constant volume.", "known_error": "They weren't checked against measurements. They leave out anharmonicity, expansion, the glass transition and the configurational entropy.", "heat_capacity_j_per_g_k": {"100 K": 0.14, "150 K": 0.209, "200 K": 0.264, "250 K": 0.305, "300 K": 0.336, "400 K": 0.378, "500 K": 0.402, "600 K": 0.417}, "vibrational_entropy_at_300_k_j_per_k_and_mole_of_atoms": 19.6, "zero_point_energy_mev_per_atom": 72.3}, "vibrations": {"method": "Our sums over the same harmonic r²SCAN+rVV10 modes and Allen–Feldman diffusivities of our DFT code, with the cells pooled. A participation ratio is 1 where all atoms share a mode's energy equally.", "known_error": "They weren't checked against measurements. In four cells of various glasses, VASP's wavenumbers agreed within about 5 cm⁻¹ (root mean square). So small a cell describes the lowest band poorly, and overstates a localised mode's participation ratio.", "columns": ["per cent of the modes", "their mean diffusivity in mm²/s", "per cent of the conductivity at 300 K", "their mean participation ratio at Γ", "per cent of the infrared intensity at Γ, by the Born charges of every cell"], "by_wavenumber_per_cm": {"0 to 100": [9.8, 0.514, 21.5, 0.24, 0.6], "100 to 200": [17.2, 0.328, 23.3, 0.35, 4.4], "200 to 300": [16.6, 0.297, 18.9, 0.41, 12.4], "300 to 400": [13.6, 0.276, 13.0, 0.37, 14.4], "400 to 500": [12.6, 0.233, 8.8, 0.3, 17.1], "500 to 600": [9.0, 0.231, 5.2, 0.24, 17.3], "600 to 700": [9.0, 0.252, 4.6, 0.23, 20.0], "700 to 800": [4.1, 0.278, 1.9, 0.21, 6.9], "800 to 900": [4.7, 0.355, 2.1, 0.23, 4.8], "900 to 1000": [3.4, 0.181, 0.6, 0.13, 2.0], "1000 to 1100": [0.1, 0.031, 0.0, 0.08, 0.0]}}, "dielectric_response": {"method": "Perturbation theory in r²SCAN+rVV10 by our DFT code, on a shifted 2×2×2 mesh, with the ions' part from the harmonic modes at Γ. One soft mode can dominate that part in a cell, so these are medians over every cell.", "known_error": "These weren't themselves checked against measurements. In 356 oxide cells both constants were a median 2% above those of a method in VASP, whose static constant erred by about 25% against measured oxides. That one was 1.6 to 1.8 times too high for five of nine films with much La or Zr, and only 0.4 to 0.6 of the four highest measured constants, those of Nb₂O₅, SrTa₂O₆, LaLuO₃ and a bismuth borate.", "electronic_dielectric_constant": 4.54, "static_dielectric_constant": 20.0, "mean_born_charges_e": {"Hf": 5.45, "O": -2.51, "Ta": 6.19, "Ti": 5.07}}, "run_times": ["r²SCAN+rVV10 relaxation, perturbation theory with a field and Allen–Feldman sums in our DFT code, 6 runs (96 to 99 atoms): 397 to 718 s each on 16 vCPUs (AMD EPYC)."]}